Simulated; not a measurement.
{"formula": "Hg2MoO4", "space_group": "C2/c", "property": "band gap", "method": {"name": "HSE06, without phonons or spin–orbit coupling, but for the values that name the coupling", "program": "dft", "known_error": "In our tests on 25 oxides of early transition metals to which it gave 2 to 4 eV, HSE06 missed the measured gap, mostly an edge of absorption, by 0.4 eV on average, and was usually too wide."}, "notes": ["HSE06's band edges were sought on its k-mesh, at points where the ground state's bands lie at or near their edges, and where its own levels pointed to a narrower gap. So a place that symmetry doesn't fix is usually taken from those bands, and is only rough.", "The change that spin–orbit coupling makes to the gap is from HSE06 made self-consistent with it.", "Coordinates of k are in the reciprocal axes of the conventional cell."], "structure": {"cell": {"a": 8.694, "b": 11.555, "c": 4.885, "beta": 114.48}, "sites": [["Hg", "8f", 0.1403, 0.1075, 0.4822], ["Mo", "4e", 0, 0.6016, 0.25], ["O", "8f", 0.1345, 0.451, 0.1444], ["O", "8f", 0.1433, 0.305, 0.6983]], "relaxed_in": "r²SCAN+rVV10", "starting_structure": "a calculated one from the Materials Project"}, "values": {"band_gap_eV": 2.47, "gap_type": "indirect", "valence_top_at": "near k = (0.4, 0, −0.29)", "conduction_bottom_at": "near k = (0.7, 0, −0.43)", "least_direct_gap_eV": 2.57, "least_direct_gap_at": "near k = (0.47, 0.01, −0.34)", "band_gap_with_spin_orbit_eV": 2.46, "least_direct_gap_with_spin_orbit_eV": 2.55}, "ground_state": {"method": "r²SCAN+rVV10", "program": "dft", "energy_above_hull_meV_per_atom": 0, "band_gap_eV": 1.9, "band_gap_with_spin_orbit_eV": 1.88, "magnetic_order": "none"}, "notes_on_the_results": {"notes": ["At their nearest, the two edges' k-points lie 0.24 Å⁻¹ apart."]}, "run_times": {"this_property": ["HSE06 single point with band energies, 2 runs (14 atoms): 21 s (24 k-points, bands at 3 k-points) and 31 s (45 k-points, bands at 9 k-points) on 16 vCPUs (AMD EPYC).", "HSE06+SOC single point with band energies (14 atoms, 24 k-points, bands at 3 k-points): 2.7 min on 16 vCPUs (AMD EPYC).", "Together these used 57 vCPU-minutes."]}}